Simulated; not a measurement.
{"film": "amorphous In–Si–Zn oxide (In:Si:Zn = 3:1:2)", "defect": "a proton", "series": "Protons in whole cells of amorphous oxides, from film to film", "method": "Plane-wave PAW DFT in our DFT code, at the one k-point (¼, ¼, ¼) and at the film's own fixed lattice. r²SCAN found the structures, with the middle of a smooth cutoff at 330 eV in the searches and then at 540 eV. HSE06, DD-PBE0 and HISS are single points at those structures, at 510 eV. DD-PBE0 has 1/ε∞ = 0.282 of exact exchange, by the film's calculated ε∞, and HISS is a double range-separated hybrid. An even number of electrons was relaxed without spin, and then tested for a lower magnetic state in r²SCAN, but not in the hybrids. \"HSE06, relaxed\" has each structure converged again in HSE06. The search alone was at the k-point (½, ½, ½). A site is named by the metals about its O in the perfect film. The proton was relaxed from three starts on every O, and from more on the lower ones, with no anneal of the film. The hydride was relaxed in holes throughout the cell, and again about the lowest. A minimum or a hop wasn't kept if its atoms that move over 0.5 Å are 20 or more, and form a chain across the cell, and so join their own images. A glass can relax for good when it's disturbed. So at low or limiting minima the defect was undone and the film relaxed, and any gain of over 0.05 eV was added back there, and at each minimum that is nearer to that film than to the first. That test can miss a gain, so a low site may still owe some of its depth to one. It can also find a gain that a form hadn't taken, which puts that form too high. At −1, H was also searched throughout the cell as a hydroxyl beside two electrons that metals trap, mostly by drawing two metals together as the O between them made way, or by making room for a lone pair on any Sn, Sb or Ge. That search was at (¼, ¼, ¼), and passed over any form whose undoing left the glass itself lower. Each such form has its own correction for images. It had no hops, so how fast it arises is unknown. The table's energies are r²SCAN single points at 540 eV on the search's structures. An O's lowest minimum may also be one that the search for hops came upon, and the low sites were searched hardest. The cell's lowest were relaxed again at 540 eV. A formation energy has the Fermi level at the same method's conduction edge, with the atoms at rest, counts O from ½O₂ and H from ½H₂, and has Kumagai and Oba's correction for a charge's images, as the mean over the cell's converged structures at that charge. The level is the Fermi level at which the lowest forms that were found at the two charges tie, wherever they lie in the cell. It's counted from that edge, so one in the gap is negative. Lengths, charges and harmonic wavenumbers are r²SCAN's. A metal counts as bonded to O and to H within 2.65 and 2.45 Å for In, 2.15 and 1.95 Å for Si and 2.5 and 2.25 Å for Zn. A bond to O is broken or made if it passes that by 0.15 Å on both sides.", "film's_making": "The film is modelled by 6 cubic and periodic cells of 145 atoms, with no surface and no hydrogen of their own. They're fully oxidised (In at +3, Si at +4, Zn at +2), so no cation dopes them, and they have no carriers. A learned potential cooled each from a melt, at 30 K/ps from 1,900 to 700 K, at no pressure. Its cations began mixed at random, and cells so small can't show whether they would separate. r²SCAN relaxed the cells to zero pressure, though a cube keeps a shear stress, mostly of 1 to 2 GPa, and aged them: it put a vacancy (neutral, and +2) or a proton at each O, or a hydride beside each metal atom, relaxed, undid that and relaxed again, and kept forms that were over 0.04 eV lower with no O–O or metal–metal bond. A wider search can still find lower ones. A sputtered or ALD film isn't made so, and its structure may differ.", "known_errors": "The following tests are of the same methods in amorphous In–Ga–Zn oxides, and not in this film. In six cells of different compositions, r²SCAN's search for the proton went on with more starts at every O and about 70% more hops, which lowered the lowest site in one, by 0.06 eV. An anneal by a learned potential, of 32 ps at up to 900 K, then led to a deeper site in two, by 0.12 and 0.18 eV (9 and 15% of the long-range barrier), or in all six, by up to 0.5, if changes that span the cell count. None of those cells was of lowered density. Some of a site's depth in a hybrid may be a gain of the film's that r²SCAN lacks. The remaining tests were of defects at single sites in such films. Forms in five compositions were relaxed again in cells eight times as large, in r²SCAN at the lower cutoff and with no new search. Some bare vacancies then gave their electrons to the band, and fell by 0.4 to 1.5 eV (30% of r²SCAN's gap or more), so the small cell can hold forms that a film wouldn't. They were all three neutral ones whose filled level lay within 0.3 eV of the conduction edge, three of 13 from there to 0.7, and seven of nine at +1 within 0.6, but none of 13 deeper forms. With electrons kept at the defect, 39 levels moved by 0.05 eV (root mean square; 4% of that gap), and 81 formation energies by 0.06, but 20 others, in which more than five atoms move over 0.5 Å, by 0.18 (15%). At the same structures, 16 r²SCAN levels differed in VASP by 0.04 eV, and 40 formation energies by 0.07 (root mean squares; 3 and 5% of the gap). From each method's conduction edge, 29 levels lay on average 0.57 eV higher in r²SCAN than in the RPA with G₀W₀'s edge, and 0.40 higher in HSE06 (19 and 14% of G₀W₀'s gap). DD-PBE0's and HISS's differed from the RPA's by 2 and 5% of it (root mean squares), though their gaps are 17% wider. Those tests were made before the hydroxyl was searched at −1. With about twice the starts its energy stayed within 0.05 eV at 17 of 24 sites, fell at six, by up to 0.3 eV (about 25% of r²SCAN's gap), and rose at one, by 0.4. A site then also starts from the whole cell's other minima, which lowered about one in eight, by a median of 0.3 eV and up to 1.2. Others may be missed by as much. In cells eight times as large, 20 forms with two electrons trapped beside one H were relaxed again too. Five of the nine whose filled level lay over r²SCAN's conduction edge or within 0.3 eV of it gave them to the band, but none of 11 deeper ones. With their electrons kept, their levels moved by 0.05 eV (root mean square; 3% of r²SCAN's gap). With the hydroxyl, 13 r²SCAN levels differed in VASP by 0.02 eV (2% of the gap), and 11 lay on average 0.57 eV over the RPA's, HSE06's 0.36 over, DD-PBE0's 0.04 under and HISS's 0.06 over (19, 12, 1 and 2% of G₀W₀'s gap). The correction for images puts its whole charge at the H, which by a model of two point charges lowers its level by about 0.02 eV.", "lab_check": "Nothing that this method gives for defects in this film has been checked against measurements. Against six measured amorphous oxides with Sn or Mg, HSE06's gaps were on average 31% too narrow, and HISS's and DD-PBE0's 12 and 15% off (root mean squares). What follows is of the same method in oxides of In, Ga and Zn alone. We found no measured thermodynamic level or formation energy of this defect in an amorphous film, so those and their trends with composition are unchecked. r²SCAN and HSE06 make H a shallow donor in crystalline ZnO, In₂O₃ and β-Ga₂O₃, as H or muonium is observed to be, while DD-PBE0 and HISS put its (+1/−1) level 0.3 eV under β-Ga₂O₃'s conduction edge. In dense amorphous InGaZnO₄ each method makes the lowest H⁺ stabler than the lowest H⁻ up to the conduction edge, in all eight cells, and in HSE06 no neutral atom was stable at any of 58 sites, as measured carriers and muons imply. A hydroxyl beside two trapped electrons, which was searched after that check, is stabler than the cell's lowest H⁺ at the edge in one of them in DD-PBE0 and HISS, and in none in r²SCAN or HSE06. With no bar set, H⁻'s filled level there (at the 50 or so sites where it stood out from the valence band) was on average 27% shallower in HSE06 than a measured state that grows with H but may be OH's, and 3 to 6% deeper in HISS and DD-PBE0. Five of hydrogen's harmonic wavenumbers in crystalline ZnO and In₂O₃ were 5.3% from measured ones in r²SCAN (root mean square, with the stretches' anharmonicity taken out), which just misses our bar of 5%. HSE06's gap of amorphous InGaZnO₄ is 21% under measured ones, and DD-PBE0's and HISS's are 8 to 9% over.", "cell": {"name": "cell 2", "atoms": "In30 Si10 Zn20 O85", "side_Å": 12.33, "film's_density_g/cm³": 5.81, "defects_per_cm³": "5e+20"}, "table_in_r²SCAN": {"columns": "the O and its metals; and at its lowest minimum, H's distances to that O and to the next in Å, the furthest move of an atom of the film in Å, and the energy. Energies are in eV, over the table's lowest.", "rows": ["60 In3Zn 0.991 1.85 1.9 0.37", "61 In2Si 0.991 1.82 1.0 1.14", "64 In2Zn2 0.974 2.10 0.7 0.21", "65 In2Zn2 0.982 1.83 1.5 0.61", "66 In2Si 1.028 1.52 0.8 1.40", "67 InSiZn 0.976 1.94 1.1 0.92", "68 In3Zn 0.978 1.94 2.2 0.35", "69 In3Zn 1.003 1.73 0.7 1.11", "70 In2Zn 0.976 1.94 0.7 0.44", "72 In2Zn 0.978 2.34 0.3 0.87", "73 In2Si 0.981 2.06 0.6 1.47", "74 InZn3 1.014 1.67 1.3 1.20", "75 InZn3 0.975 2.08 1.2 0.49", "76 In2SiZn 1.004 1.69 1.3 1.42", "77 In2Zn2 0.986 1.87 1.5 1.01", "78 InSiZn 1.008 1.64 0.8 1.15", "79 Si2Zn 0.984 2.18 0.2 1.83", "80 In2Si 0.996 1.81 0.4 1.70", "81 InSiZn 0.975 1.95 1.3 0.77", "82 In3Zn 0.972 2.16 1.3 0.44", "83 In3Zn 0.986 1.93 1.1 0.55", "84 In3Si 0.997 1.83 0.6 1.31", "85 In3 0.970 2.19 1.2 0.76", "86 InSiZn 1.061 1.52 0.4 1.48", "87 SiZn2 1.032 1.55 0.5 1.11", "88 In2Zn2 0.970 2.10 0.4 1.13", "89 In2Zn 0.971 2.45 0.3 0.48", "90 InZn2 0.991 1.91 1.1 0.51", "91 SiZn2 0.990 1.65 0.3 1.22", "92 In3Zn 0.974 2.39 0.7 1.13", "93 In3Zn 0.971 2.16 0.6 0.42", "94 InSiZn 1.026 1.53 0.3 0.80", "95 In2Zn2 1.017 1.62 1.1 0.71", "96 In2Zn2 0.978 2.11 0.6 1.31", "97 In3Zn 1.031 1.55 0.7 0.84", "98 InSiZn 1.047 1.47 0.2 0.85", "99 In3Zn 0.992 1.75 0.6 1.44", "100 In3 1.002 1.59 0.6 0.68", "101 InSiZn 1.014 1.61 0.9 1.14", "102 In2Zn2 0.974 2.14 0.4 0.91", "103 InSiZn 0.994 1.91 0.8 1.33", "104 In3Zn 1.006 1.57 1.2 0.55", "105 InSi 0.999 1.68 0.4 1.38", "106 InSi 0.982 1.77 0.9 0.73", "107 In3Zn 1.020 1.59 1.0 1.35", "108 In2Zn2 1.030 1.54 0.6 1.25", "109 In3Zn 0.985 1.89 0.9 0.70", "110 InZn2 0.982 1.76 0.3 0.00", "111 In2Si 0.992 1.75 0.4 2.00", "112 InSiZn 1.037 1.42 1.0 0.74", "113 InZn3 0.985 1.82 1.4 0.96", "114 In2Zn 0.968 2.37 0.5 0.64", "115 In3 0.980 2.30 1.3 1.09", "116 InZn2 0.978 1.99 2.7 0.48", "117 In3Zn 0.992 1.70 1.4 0.32", "119 In2Si 0.989 1.88 0.3 1.35", "120 In2Zn2 1.047 1.43 1.1 0.53", "121 In4 0.996 1.67 0.4 1.24", "122 In2Si 1.019 1.61 0.8 0.79", "123 In2SiZn 1.034 1.51 0.7 0.84", "124 In3Zn 0.998 1.72 0.5 1.34", "125 InSiZn 1.040 1.44 0.7 1.35", "126 In2Si 0.982 2.15 1.2 1.14", "127 InSiZn 1.000 1.66 0.6 1.31", "128 In2Si 0.977 2.26 0.5 1.66", "129 In3Zn 0.991 1.75 1.1 0.45", "130 InSiZn 0.990 2.09 1.4 1.76", "131 InSiZn 1.001 1.66 0.6 1.31", "132 In3Zn 1.007 1.66 1.1 0.22", "133 In4 0.973 2.35 2.1 0.99", "134 InSiZn 0.968 2.65 0.7 1.42", "135 In2Zn 0.981 2.04 1.1 0.34", "136 In3Zn 1.055 1.37 1.1 0.29", "137 In2Zn2 1.001 1.69 0.8 0.67", "138 In2Zn 1.006 1.61 1.2 0.41", "139 In3 0.999 1.65 0.8 0.75", "140 InZn3 1.034 1.54 1.1 0.33", "141 SiZn2 1.041 1.46 1.4 0.64", "142 In2Si 0.993 1.96 0.4 1.71", "143 In3 0.973 2.07 0.6 0.15", "144 InSiZn 0.994 1.71 0.3 0.89"], "mean_eV": 0.93, "standard_deviation_eV": 0.45, "mean_by_metals_eV": {"InZn2": "0.33 at 3 sites", "In2Zn": "0.53 at 6 sites", "In3": "0.69 at 5 sites", "In3Zn": "0.70 at 17 sites", "InZn3": "0.74 at 4 sites", "In2Zn2": "0.83 at 10 sites", "SiZn2": "0.99 at 3 sites", "InSiZn": "1.15 at 15 sites", "In2Si": "1.44 at 10 sites"}}, "O_on_which_no_minimum_was_kept": {"In2Si": 2, "InSi2": 1, "In2SiZn": 1}, "cell's_gap_eV": {"r²SCAN": 1.46, "HSE06": 2.58, "DD-PBE0": 3.61, "HISS": 3.53, "HSE06, relaxed": 2.64}, "lowest_at_charge_+1": [{"site": "O 110 (InZn2)", "its_metals_in_the_perfect_film_(and_how_many_O_each_has)": "Zn at 1.86 Å (4 O), Zn at 1.94 Å (4 O), In at 2.04 Å (5 O)", "hydrogen_is": "a hydroxyl", "hydrogen": [{"nearest_O_Å": 0.982, "next_O_Å": 1.76, "between_those_O_Å": 2.65, "nearest_O's_metals": "Zn at 1.95 Å (4 O), In at 2.17 Å (5 O), Zn at 2.18 Å (5 O)", "Bader_charge_e": 0.62}], "H's_wavenumbers_cm⁻¹": [3397, 956, 909], "film's_change": {"furthest_move": "Zn by 0.31 Å"}, "atoms_within_3.5_Å_xyz": "H 0.00 0.00 0.00; O 0.21 0.52 -0.81; O 0.28 -1.45 0.95; In 1.99 -0.53 -1.45; Zn -1.11 -0.48 -2.23; Zn 0.19 2.47 -0.76; Si 1.27 -0.97 2.16; O 0.25 -1.88 -2.07; Zn -1.90 -1.90 0.89; O 2.42 0.06 1.58; O -2.51 -1.05 -0.98; O -1.43 1.97 2.23; O 0.44 -0.12 3.33; In 0.59 -3.28 -0.53; Zn 2.73 2.00 0.71", "formation_energy_eV": {"r²SCAN": -1.2, "HSE06": -1.03, "DD-PBE0": -0.62, "HISS": -0.71, "HSE06, relaxed": -0.99}}, {"site": "O 110 (InZn2)", "its_metals_in_the_perfect_film_(and_how_many_O_each_has)": "Zn at 1.86 Å (4 O), Zn at 1.94 Å (4 O), In at 2.04 Å (5 O)", "hydrogen_is": "a hydroxyl", "hydrogen": [{"nearest_O_Å": 0.995, "next_O_Å": 1.6, "between_those_O_Å": 2.57, "nearest_O's_metals": "Zn at 1.96 Å (4 O), In at 2.19 Å (5 O), Zn at 2.21 Å (5 O)", "Bader_charge_e": 0.61}], "H's_wavenumbers_cm⁻¹": [3102, 1186, 1013], "film's_change": {"furthest_move": "Zn by 1.19 Å", "move_over_0.5_Å": "3 Zn", "bonds_broken": "1 In–O and 4 Zn–O", "bonds_made": "3 Zn–O"}, "atoms_within_3.5_Å_xyz": "H 0.00 0.00 0.00; O 0.10 0.70 -0.70; O 0.30 -1.24 0.97; In 1.94 -0.20 -1.46; Zn -0.58 2.37 0.07; Zn -1.10 -0.32 -2.25; Si 1.27 -0.69 2.16; O 0.28 -1.62 -2.11; Zn -2.03 -1.69 0.87; O -2.51 -0.85 -0.98; O 2.40 0.35 1.56; In 0.60 -3.00 -0.54; O -1.36 2.22 1.95; O 0.42 0.19 3.29", "formation_energy_eV": {"r²SCAN": -1.18, "HSE06": -1.02, "DD-PBE0": -0.61, "HISS": -0.75, "HSE06, relaxed": -0.97}}, {"site": "O 110 (InZn2)", "its_metals_in_the_perfect_film_(and_how_many_O_each_has)": "Zn at 1.86 Å (4 O), Zn at 1.94 Å (4 O), In at 2.04 Å (5 O)", "hydrogen_is": "a hydroxyl", "hydrogen": [{"nearest_O_Å": 0.983, "next_O_Å": 1.74, "between_those_O_Å": 2.67, "nearest_O's_metals": "Zn at 1.95 Å (4 O), Zn at 2.18 Å (5 O), In at 2.27 Å (6 O)", "Bader_charge_e": 0.61}], "H's_wavenumbers_cm⁻¹": [3361, 962, 953], "film's_change": {"furthest_move": "Zn by 1.12 Å", "move_over_0.5_Å": "1 Zn, 5 O and 1 In", "bonds_broken": "2 In–O and 3 Zn–O", "bonds_made": "2 In–O and 3 Zn–O"}, "atoms_within_3.5_Å_xyz": "H 0.00 0.00 0.00; O 0.14 0.55 -0.80; O 0.18 -1.38 1.04; Zn -1.17 -0.42 -2.25; In 2.05 -0.46 -1.49; Zn 0.07 2.49 -0.71; Si 1.20 -0.87 2.21; O 0.19 -1.78 -2.04; O 2.31 0.18 1.61; Zn -1.86 -1.98 1.17; O -2.87 -0.62 -1.23; In 0.53 -3.18 -0.50; O -1.49 2.03 2.10; Zn -3.23 0.46 0.30; O 0.39 -0.02 3.39; O 2.91 1.46 -1.02; Zn 2.63 2.12 0.81; O -2.92 -0.58 1.84", "formation_energy_eV": {"r²SCAN": -1.09, "HSE06": -1.0, "DD-PBE0": -0.6, "HISS": -0.8, "HSE06, relaxed": -0.97}}, {"site": "O 110 (InZn2)", "its_metals_in_the_perfect_film_(and_how_many_O_each_has)": "Zn at 1.86 Å (4 O), Zn at 1.94 Å (4 O), In at 2.04 Å (5 O)", "hydrogen_is": "a hydroxyl", "hydrogen": [{"nearest_O_Å": 0.993, "next_O_Å": 1.65, "between_those_O_Å": 2.61, "nearest_O's_metals": "Zn at 1.95 Å (4 O), Zn at 2.18 Å (5 O), In at 2.19 Å (5 O)", "Bader_charge_e": 0.61}], "H's_wavenumbers_cm⁻¹": [3160, 1162, 993], "film's_change": {"furthest_move": "Zn by 1.12 Å", "move_over_0.5_Å": "2 Zn and 2 O", "bonds_broken": "1 In–O and 2 Zn–O", "bonds_made": "1 In–O and 4 Zn–O"}, "atoms_within_3.5_Å_xyz": "H 0.00 0.00 0.00; O 0.15 0.69 -0.69; O 0.23 -1.31 0.97; Zn -0.51 2.38 0.03; In 1.99 -0.26 -1.39; Zn -1.06 -0.22 -2.26; Si 1.25 -0.80 2.16; O 0.28 -1.62 -2.07; Zn -1.97 -1.74 0.88; O -2.46 -0.87 -0.99; O 2.45 0.07 1.51; In 0.58 -3.04 -0.53; O -1.34 2.15 1.91; O 0.45 0.15 3.27", "formation_energy_eV": {"r²SCAN": -1.07, "HSE06": -0.84, "DD-PBE0": -0.4, "HISS": -0.36, "HSE06, relaxed": -0.81}}], "lowest_H⁻_at_charge_−1,_from_160_starts": [{"hydrogen_is": "H on metal", "hydrogen": [{"nearest_O_Å": 2.512, "its_metals": "In at 1.69 Å (4 O)", "Bader_charge_e": -0.29}], "H's_wavenumbers_cm⁻¹": [1891, 631, 510], "film's_change": {"furthest_move": "O by 1.52 Å", "move_over_0.5_Å": "9 O", "bonds_broken": "4 In–O and 2 Zn–O", "bonds_made": "4 In–O and 1 Zn–O"}, "atoms_within_3.5_Å_xyz": "H 0.00 0.00 0.00; In -1.52 0.68 0.28; O 1.08 -0.24 -2.25; O 0.74 1.89 1.63; O 0.76 -2.52 -0.65; O -0.20 -1.67 2.23; O 1.82 2.20 -0.65; In 2.60 0.87 1.21; Si 0.73 2.89 0.33; Si 1.30 -1.82 -2.00; O -2.60 -1.10 1.07; Zn 1.21 -2.54 1.26; O -0.82 3.03 -0.12; O -2.86 0.80 -1.25; O 2.73 -1.29 1.39; Si -1.74 -2.14 1.97; Zn 2.57 1.05 -2.07", "formation_energy_eV": {"r²SCAN": 0.6, "HSE06": 0.39, "DD-PBE0": -0.08, "HISS": -0.09, "HSE06, relaxed": 0.37}}, {"hydrogen_is": "H on metal", "hydrogen": [{"nearest_O_Å": 2.418, "its_metals": "In at 1.70 Å (4 O)", "Bader_charge_e": -0.32}], "H's_wavenumbers_cm⁻¹": [1892, 602, 500], "film's_change": {"furthest_move": "O by 0.92 Å", "move_over_0.5_Å": "2 O", "bonds_broken": "3 In–O", "bonds_made": "1 In–O"}, "atoms_within_3.5_Å_xyz": "H 0.00 0.00 0.00; In -1.40 0.80 0.53; O 1.09 -0.20 -2.15; O 1.00 1.86 1.52; O 0.81 -2.46 -0.44; Si 1.30 -1.77 -1.82; O -0.15 -1.46 2.45; O -2.56 -0.92 1.31; Si 0.85 2.95 0.31; Zn 1.20 -2.46 1.48; O -2.81 0.98 -0.96; O -0.76 3.10 0.05; O 1.80 2.53 -0.90; In 2.81 0.83 1.41; Si -1.68 -1.96 2.21; Zn 2.55 1.12 -1.97; O -1.50 1.73 2.55; O 2.82 -1.34 1.58", "formation_energy_eV": {"r²SCAN": 0.84, "HSE06": 0.65, "DD-PBE0": 0.19, "HISS": 0.16, "HSE06, relaxed": 0.64}}], "level_(+1/−1)_with_H⁻_alone_at_−1,_from_the_conduction_edge_eV": {"r²SCAN": 0.9, "HSE06": 0.71, "DD-PBE0": 0.27, "HISS": 0.36, "HSE06, relaxed": 0.68}, "methods_agree_on_its_sign": true, "lowest_hydroxyls_beside_two_trapped_electrons_at_charge_−1,_from_264_starts": [{"hydrogen_is": "a hydroxyl", "hydrogen": [{"nearest_O_Å": 1.023, "next_O_Å": 1.53, "between_those_O_Å": 2.55, "nearest_O's_metals": "Zn at 2.01 Å (4 O), In at 2.18 Å (5 O), Zn at 2.21 Å (5 O)", "Bader_charge_e": 0.62}], "trapped_electrons": {"of_the_highest_filled_level": "In with 4 O has 26% (and gains 0.74 e), In with 5 O has 14% (and gains 0.33 e)", "closest_of_those_metals": "In–In at 3.01 Å, against 3.63 in the perfect film"}, "H's_wavenumbers_cm⁻¹": [2593, 1281, 1108], "film's_change": {"furthest_move": "O by 2.35 Å", "move_over_0.5_Å": "4 O, 2 Zn and 1 In", "bonds_broken": "4 In–O and 2 Zn–O", "bonds_made": "4 In–O and 2 Zn–O"}, "atoms_within_3.5_Å_xyz": "H 0.00 0.00 0.00; O -0.61 0.71 0.40; O 0.76 -1.17 -0.64; Zn 2.23 -0.05 -0.90; In -2.39 -0.43 -0.15; Zn -0.35 2.41 -0.64; Zn -0.29 0.51 2.58; O 0.62 -1.30 2.48; In 0.03 -2.79 0.84; O -1.74 -1.03 -2.12; O -1.99 -2.19 0.79; In 0.18 -1.91 -2.60; O 3.25 0.27 0.67; O -0.59 2.25 -2.57", "formation_energy_eV": {"r²SCAN": 0.38, "HSE06": 0.23, "DD-PBE0": -0.18, "HISS": 0.02, "HSE06, relaxed": 0.2}, "notes": ["The film doesn't go back once this form is undone, but in r²SCAN stays 1.49 eV over where it began, which could hide a gain of its own."]}, {"hydrogen_is": "a hydroxyl", "hydrogen": [{"nearest_O_Å": 1.042, "next_O_Å": 1.38, "between_those_O_Å": 2.41, "nearest_O's_metals": "Zn at 1.95 Å (3 O), In at 2.16 Å (5 O), In at 2.22 Å (6 O)", "Bader_charge_e": 0.65}], "trapped_electrons": {"of_the_highest_filled_level": "In with 3 O has 22% (and gains 0.74 e), Zn with 3 O has 20% (and gains 0.43 e)", "closest_of_those_metals": "In–Zn at 2.54 Å, against 3.41 in the perfect film"}, "H's_wavenumbers_cm⁻¹": [2286, 1247, 1160], "film's_change": {"furthest_move": "O by 2.04 Å", "move_over_0.5_Å": "2 O and 1 Zn", "bonds_broken": "1 In–O and 1 Zn–O", "bonds_made": "1 In–O"}, "atoms_within_3.5_Å_xyz": "H 0.00 0.00 0.00; O -0.97 -0.35 -0.16; O 1.30 0.29 0.36; Zn -1.72 0.44 -1.76; Si 1.49 0.71 1.90; In -0.79 -2.54 0.21; In -2.31 0.39 1.37; O -0.18 1.68 -2.15; O 1.61 -0.44 -2.50; O -1.20 2.33 1.50; In 2.60 0.88 -1.27; O 0.42 0.22 3.01; O -1.85 -1.59 2.04; O 0.71 -2.62 1.72; O 1.23 -2.78 -1.06; O 1.67 2.31 1.98; Zn -0.24 -1.61 3.10", "formation_energy_eV": {"r²SCAN": 0.4, "HSE06": 0.06, "DD-PBE0": -0.38, "HISS": -0.34, "HSE06, relaxed": 0.04}, "notes": ["The film doesn't go back once this form is undone, but in r²SCAN stays 2.08 eV over where it began, which could hide a gain of its own."]}, {"hydrogen_is": "a hydroxyl", "hydrogen": [{"nearest_O_Å": 0.971, "next_O_Å": 2.15, "between_those_O_Å": 3.07, "nearest_O's_metals": "In at 2.23 Å (5 O), In at 2.32 Å (5 O), In at 2.38 Å (6 O)", "Bader_charge_e": 0.58}], "trapped_electrons": {"of_the_highest_filled_level": "In with 4 O has 23% (and gains 0.70 e), In with 5 O has 13% (and gains 0.34 e)", "closest_of_those_metals": "In–In at 2.75 Å, against 3.19 in the perfect film"}, "H's_wavenumbers_cm⁻¹": [3639, 911, 742], "film's_change": {"furthest_move": "O by 1.44 Å", "move_over_0.5_Å": "1 O", "bonds_broken": "1 In–O", "bonds_made": "1 In–O"}, "atoms_within_3.5_Å_xyz": "H 0.00 0.00 0.00; O 0.29 0.25 0.89; O 0.16 -0.60 -2.05; O -0.64 -2.22 0.45; O -2.48 -0.15 0.80; In -1.41 1.15 2.02; In 1.22 -1.78 1.70; In 2.31 1.39 0.76; Si 1.75 -0.94 -2.09; Si -2.18 -1.76 0.80; In -0.78 1.15 -2.59; O 2.59 0.29 -1.37; O -1.58 2.30 -0.96; O 1.74 -2.30 -1.15; O 2.77 -0.36 1.76; In 0.64 3.35 -0.21; In -0.31 -3.14 -1.43", "formation_energy_eV": {"r²SCAN": 0.47, "HSE06": 0.23, "DD-PBE0": -0.19, "HISS": -0.04, "HSE06, relaxed": 0.19}}], "that_level_with_the_lower_of_H⁻_and_a_hydroxyl_beside_two_trapped_electrons_eV": {"r²SCAN": 0.79, "HSE06": 0.55, "DD-PBE0": 0.12, "HISS": 0.23, "HSE06, relaxed": 0.52}, "methods_agree_on_that_one's_sign": true, "notes": ["The defect was undone at 72 minima of charge +1, and the film gained under 0.05 eV at each."], "run_times": ["rough r²SCAN relaxations of a search, in our DFT code, 142 runs (145 to 146 atoms): 91 to 2,560 s each on 4 vCPUs (AMD EPYC, Intel Xeon).", "r²SCAN single points at the search's sites, with the search for lower states, in our DFT code, 4 runs (146 atoms): 35 to 105 s each on one H100.", "r²SCAN relaxation and single point, in our DFT code, 15 runs (145 to 146 atoms): 131 to 558 s each on 8 vCPUs (AMD EPYC, Intel Xeon).", "single points in HSE06, DD-PBE0, HISS, with the search for lower states, in our DFT code, 26 runs (145 to 146 atoms): 35 to 68 s each on one H100.", "HSE06 relaxation and single point, in our DFT code, 9 runs (145 to 146 atoms): 19 to 37 s each on one H100.", "single points in r²SCAN, HSE06, DD-PBE0, HISS, with the search for lower states, in our DFT code (145 atoms): 122 s on one H100.", "single points in HSE06, with the search for lower states, in our DFT code (145 atoms): 33 s on one H100.", "HSE06 relaxation and single point, in our DFT code, 4 runs (146 atoms): 349 to 864 s each on 16 vCPUs (AMD EPYC, Intel Xeon).", "the whole cell's rough r²SCAN force constants, by finite differences, in our DFT code, 2 runs (146 atoms): 3,791 to 4,176 s each on 16 vCPUs (Intel Xeon).", "single points in HSE06, DD-PBE0, HISS, with the search for lower states, in our DFT code, 7 runs (146 atoms): 491 to 1,783 s each on 16 vCPUs (AMD EPYC, Intel Xeon).", "the whole cell's rough r²SCAN force constants, by finite differences, in our DFT code, 24 runs (146 atoms): 94 to 150 s each on one H100.", "r²SCAN saddle search and single point, in our DFT code, 20 runs (146 atoms): 133 to 570 s each on 8 vCPUs (AMD EPYC, Intel Xeon).", "HSE06 saddle search and single point, in our DFT code, 5 runs (146 atoms): 450 to 2,054 s each on 16 vCPUs (AMD EPYC, Intel Xeon).", "HSE06 saddle search and single point, in our DFT code, 15 runs (146 atoms): 27 to 44 s each on one H100.", "the molecule H₂ in each method, in our DFT code (2 atoms): 59 s on one H200.", "r²SCAN force constants by finite differences, in our DFT code, 11 runs (146 atoms): 274 to 976 s each on 8 vCPUs (AMD EPYC, Intel Xeon)."]}